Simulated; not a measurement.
{"formula": "BaNb4O11", "space_group": "P6_322", "property": "Bader charges", "method": {"name": "r²SCAN, with Bader's analysis of the density", "program": "our DFT code", "known_error": "In our tests on over 100 crystals, our DFT code's and VASP's mean charges of an element differed by 0.01 e in the median, and by about 0.3 e at most, in perchlorates, where our DFT code's match a calculation with all the electrons."}, "notes": ["Sites are numbered by element in the order of the structure's list, and are given only where an element's atoms differ by 0.05 e or more.", "A Bader charge is not an oxidation state: in a salt it's usually smaller, and in an alloy it also counts how the atoms share the space.", "Our own script averages the atoms' charges, and gives any maximum of the density on a bond between two like atoms of a non-metal or metalloid to those atoms.", "The remaining notes are on the crystal's structure and ground state.", "In a wide-gap oxide of Ti, V, Nb, Ta, Mo or W, the gap in r²SCAN is typically 0 to 15% below the measured edge of absorption, by our tests."], "values": {"mean_charges_e": {"Ba": 1.63, "Nb": 2.9, "O": -1.2}, "charges_of_unlike_sites_e": {"O1": -1.25, "O2": -1.17, "O3": -1.2}, "mean_basin_volumes_Å3": {"Ba": 22.6, "Nb": 9.1, "O": 13.6}}, "structure": {"cell": {"a": 6.335, "c": 12.458}, "sites": [["Ba", "2c", "1/3", "2/3", 0.25], ["Nb", "2d", "1/3", "2/3", 0.75], ["Nb", "6g", 0.6474, 0, 0], ["O", "4f", "1/3", "2/3", 0.0329], ["O", "6g", 0.2405, 0, 0], ["O", "12i", 0.0716, 0.437, 0.6519]], "relaxed_in": "r²SCAN", "starting_structure": "a calculated one from the Materials Project"}, "ground_state": {"method": "r²SCAN", "program": "our DFT code", "energy_above_hull_meV_per_atom": 22, "magnetic_order": "none"}, "notes_on_the_results": {"notes": ["The basins leave out 4% of the cell, where the density is under 0.001 electrons per bohr³."]}, "run_times": {"this_property": ["Our DFT code, r²SCAN single point with Bader charges (32 atoms, 108 k-points): 49 s on 4 vCPUs (AMD EPYC)."]}}